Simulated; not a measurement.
{"formula": "NiPd2As4", "space_group": "C2/m", "property": "electric field gradients and quadrupole couplings", "method": {"name": "r²SCAN", "program": "our DFT code", "known_error": "In our tests on 74 crystals, 83 quadrupole couplings of various elements lay typically 10% from the measured ones, and within 25% four times in five, though small ones can be far off."}, "notes": ["The gradients are for atoms at rest. Vzz is the tensor's principal value of largest size. A coupling is the size of eQVzz/h, for the isotope's tabulated quadrupole moment Q (Stone, IAEA, INDC(NDS)-0833, 2021). A site's number counts its element's sites in the structure's order.", "The gradient at Ni is less sure than the known error says. In our repeats of gradients over 0.3 × 10²¹ V/m² that passed our other checks, our DFT code's and VASP's sizes differed by over a quarter at 17 of 48 sites of Ni and 12 of 44 of Ir, against 4% of all others."], "caution": "Some of these results are doubtful; see the notes after them.", "structure": {"cell": {"a": 11.76, "b": 3.673, "c": 6.132, "beta": 117.56}, "sites": [["Ni", "2a", 0, 0, 0], ["Pd", "4i", 0.2727, 0, 0.3108], ["As", "4i", 0.0879, 0, 0.4338], ["As", "4i", 0.373, 0, 0.0227]], "relaxed_in": "r²SCAN", "starting_structure": "a calculated one from the Alexandria database"}, "values": {"sites": {"Ni": {"Vzz_1e21_V_per_m2": 2.2, "asymmetry": 0.23, "isotope": "61Ni", "quadrupole_coupling_size_MHz": 8.63, "highest_NQR_line_MHz": 4.35}, "Pd": {"Vzz_1e21_V_per_m2": null}, "As1": {"Vzz_1e21_V_per_m2": 5.32, "asymmetry": 0.32, "Vzz_axis": "along its bonds to As and Pd", "isotope": "75As", "quadrupole_coupling_size_MHz": 40.0, "highest_NQR_line_MHz": 20.4}, "As2": {"Vzz_1e21_V_per_m2": 5.2, "asymmetry": 0.89, "Vzz_axis": "at 67° to its shortest bond (to Ni)", "isotope": "75As", "quadrupole_coupling_size_MHz": 39.1, "highest_NQR_line_MHz": 22.0}}}, "ground_state": {"method": "r²SCAN", "program": "our DFT code", "energy_above_hull_meV_per_atom": 83, "magnetic_order": "none"}, "notes_on_the_results": {"notes": ["In 10²¹ V/m², Vzz comes out as −1.64 (asymmetry 0.39) at Pd. That isn't given as a value, since it's what is left of large parts that cancel, on which our codes have disagreed.", "By Löwdin's projections, As1's p orbital along the axis of Vzz holds 1.07 electrons, and the two across it 1.17 each on average; As2's p orbital along the axis of Vzz holds 1.12 electrons, and the two across it 1.17 each on average. These counts move charge from anions to cations, so they compare only between sites with like neighbours, and to about 0.03 electron. In our tests an imbalance of under 0.2 electron followed the gradient poorly.", "At Ni, a coarser mesh of k-points may change the gradient by up to a quarter, or by 0.04 × 10²¹ V/m² where it is small.", "Where the asymmetry is near 1, Vzz's sign and axis say little."]}, "run_times": {"this_property": ["Our DFT code, r²SCAN single point with electric field gradients, 2 runs (7 atoms): 20 s (1,620 k-points) and 33 s (3,645 k-points) on 16 vCPUs (AMD EPYC).", "Our DFT code, r²SCAN single point (7 atoms, 784 k-points): 18 s on 16 vCPUs (AMD EPYC).", "Together these used 19 vCPU-minutes."]}}